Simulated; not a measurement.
{"formula": "KCoF3", "space_group": "Pm-3m", "property": "magnetocrystalline anisotropy and orbital moments", "method": {"name": "r²SCAN with spin–orbit coupling, by second variation with a local stand-in for r²SCAN's exchange–correlation kernel in the spins' response", "program": "dft", "known_error": "On insulators with first-row d³ or high-spin d⁵ ions in our tests, it missed the measured anisotropy by up to 0.35 meV per magnetic atom."}, "notes": ["The finest k-mesh has 2,744 points, with 83 empty bands and a smearing of 0.1 eV.", "In the calculated order, spins are opposed in all of the Co–Co pairs at 4.06 Å and in none at 5.75 Å. The real crystal's pattern can be another.", "The remaining notes are on the crystal's structure and ground state.", "In our tests on five chlorides and bromides, the gap in r²SCAN with a U was up to 1.5 eV too narrow. We have tested no fluoride, whose gap may be several eV too narrow.", "r²SCAN+U can choose the wrong magnetic order, or give one to a crystal that really has none."], "caution": "Some of these results are doubtful; see the notes after them.", "values": {"anisotropy_constant_MJ_per_m3": null}, "structure": {"cell": {"a": 4.064}, "sites": [["K", "1a", 0, 0, 0], ["Co", "1b", 0.5, 0.5, 0.5], ["F", "3c", 0, 0.5, 0.5]], "relaxed_in": "r²SCAN+U (U = 2.3 eV on Co)", "starting_structure": "a measured one from the Crystallography Open Database"}, "ground_state": {"method": "r²SCAN+U", "program": "dft", "energy_above_hull_meV_per_atom": 0, "magnetic_order": "antiferromagnetic"}, "notes_on_the_results": {"notes": ["None of the figures below is given as a value, since r²SCAN loses the gap that the crystal has in its ground state.", "Spin–orbit coupling is added to the collinear state by second variation. In r²SCAN the spin moments within atomic spheres are Co ±2.57 μB. This calculation leaves out the U, so its moments and gap differ from the ground state's.", "The easy axis comes out as [111]. Spins at right angles to it, along [1 −1 0], cost 10.18 meV per magnetic atom more, so K = 24.29 MJ/m³, to within about 28.51 from the k-points and their smearing.", "Orbital moments within atomic spheres, in second variation, with the spins along [111] and then along [1 −1 0], and positive where parallel to the atom's spin: Co 0.630 and 0.103 μB."]}, "run_times": {"this_property": ["r²SCAN single point with force-theorem magnetic anisotropy (10 atoms, 4×4×4 k-mesh, spin-polarised): 19 s on 4 vCPUs (AMD EPYC).", "r²SCAN single point with force-theorem magnetic anisotropy, 2 runs (10 atoms, 7×7×7 k-mesh, spin-polarised): 22 s and 51 s (14×14×14 k-mesh for the non-self-consistent bands) on 16 vCPUs (AMD EPYC).", "pymatgen, Ewald sums of magnetic dipoles: 1 s on 4 vCPUs (AMD EPYC).", "Together these used 21 vCPU-minutes."]}}